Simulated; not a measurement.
{"formula": "Y2Ir2Ga", "space_group": "Immm", "property": "orbital make-up of the electronic states", "method": {"name": "r²SCAN, with Löwdin's projections of the states", "program": "our DFT code", "known_error": "In our tests on 61 crystals, our DFT code and VASP agreed within 0.05 eV on a centre and 1 point on a share nine times in ten, but another choice of orbitals often changes a share by 10 to 60% of itself, and typically moves a centre by 0.1 eV, or by 0.3 for an early metal's d and 0.7 for a metal's p."}, "notes": ["Our DFT code projects the states on free atoms' orbitals, made orthogonal by Löwdin's method, and our own script averages over energy, so counts and shares are approximate.", "A shell's centre is the mean energy of the middle 80% of its filled states, over all its element's atoms, and its marks are the means around their 10% and 90% points. Its count includes its share of the bonds, so a formally empty shell has one too.", "Energies are from the Fermi level, and states are counted down to −12 eV, or −17 for Y 4d, Ga 4s and Ga 4p. A shell may have gaps between its marks, so its centre is a mean and needn't be a level. Weight in a distant band can pull a mark far out, and the centre too.", "Densities of states are of both spins, and are converged to about 5%, except beside narrow peaks and in dips. Those at the Fermi level are averaged over about 0.1 eV, so beside a steep edge they take in its tail.", "The rest of the states lies in shells that aren't named, such as most elements' outer s, or in no orbital, as between the atoms. Most metals' empty p shells aren't projected on, so their neighbours' counts and shares take in part of that weight.", "The d shell of Y is wide enough to take in part of the neighbours' states, so its weight in the filled states and at the Fermi level can be too high.", "These states are calculated without spin–orbit coupling, which would split Ir 5d."], "values": {"filled_shells": {"Y 4d": {"electrons_per_atom": 2.0, "centre_eV": -2.81, "lower_mark_eV": -5.5, "upper_mark_eV": -0.5}, "Ir 5d": {"electrons_per_atom": 8.1, "centre_eV": -2.78, "lower_mark_eV": -4.2, "upper_mark_eV": -1.2}, "Ga 4s": {"electrons_per_atom": 1.2, "centre_eV": -7.3, "lower_mark_eV": -8.5, "upper_mark_eV": -2.5}, "Ga 4p": {"electrons_per_atom": 2.3, "centre_eV": -3.44, "lower_mark_eV": -5.5, "upper_mark_eV": -0.7}}, "states_at_the_fermi_level_per_eV_per_atom": 0.5, "mean_states_per_eV_per_atom_in_ranges_from_the_fermi_level": {"−1.5 to 0 eV": 0.56, "−0.3 to 0 eV": 0.4, "0 to 0.3 eV": 0.65, "0 to 1.5 eV": 0.69}, "shares_at_the_fermi_level_percent": {"Y 4d": 39, "Ir 5d": 28, "Ga 4p": 19, "Ga 4s": 2, "the rest": 12}, "states_at_the_fermi_level_per_eV_per_atom_of_its_element": {"Y 4d": 0.48, "Ir 5d": 0.35, "Ga 4s": 0.047, "Ga 4p": 0.48}}, "structure": {"cell": {"a": 4.119, "b": 5.8, "c": 8.415}, "sites": [["Y", "4i", 0, 0, 0.3009], ["Ir", "4g", 0, 0.2619, 0], ["Ga", "2b", 0, 0.5, 0.5]], "relaxed_in": "r²SCAN", "starting_structure": "a calculated one, made by putting other elements into a structure from the Materials Project or the Crystallography Open Database and relaxing it with the learned potential PET-OMat"}, "ground_state": {"method": "r²SCAN", "program": "our DFT code", "energy_above_hull_meV_per_atom": 0, "magnetic_order": "none"}, "notes_on_the_results": {"notes": ["Within 1.5 eV of the Fermi level the density of states, per eV and atom and averaged over about 0.1 eV, is highest (0.90) at +0.40 eV. Within 1.5 eV of the Fermi level it is lowest (0.39) at −0.15 eV."]}, "run_times": {"this_property": ["Our DFT code, r²SCAN single point with density of states (5 atoms, 11×11×11 k-mesh, 20×20×20 k-mesh for the density of states): 25 s on 16 vCPUs (AMD EPYC)."]}}